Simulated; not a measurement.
{"material": "amorphous SiO₂/largely crystalline HfO₂ with an oxide layer of 75% Sn and 25% Ca", "family": "dipole layers between amorphous silica and largely crystalline hafnia", "design": {"dopant": "Ca", "codopant": "Sn", "share": 75}, "added_cations_1e14_per_cm2": {"Ca": 1.81, "Sn": 5.44}, "method": "Learned potentials made this structure. NEP89 quenched the two films, and PET-MAD relaxed them, and then, with every mass set to 25 u, melted the middle of the stack at 5000 K, held it at 3200 K for 4.5 ps, cooled it to 1400 K in 9 ps and then to 100 K, and relaxed it. r²SCAN at 500 eV (PAW, Γ point, dipole correction) then relaxed it for up to 12 steps, towards 0.12 eV/Å. Atoms tagged 0 stayed where the potentials put them, and those tagged 2 moved as one body. The undoped stacks' and crystalline oxides' values were calculated beforehand in the DFT code, with the same PAW files. A threshold shift is the vacuum step of a blank, which is the same stack with a layer of HfO₂, less this stack's.", "check_against_measurements": "This method missed its check: for six elements, differences between mean shifts were 0.32 V off, where 0.25 was allowed and predicting no change gives 0.44. That supports a large change's direction, and not its size. The other quantities are unchecked. No measured shift was compared for Ca. No measured shift was compared for Sn.", "limits": "There is no silicon channel, gate metal or fixed charge, and the layer was put at the interface by hand. The potentials have no explicit long-range electrostatics. PET-MAD's energies favour large dipoles more than r²SCAN's do, so it probably exaggerates differences between layers. The slab's free faces can set its gap. The melt's height is fixed by an assumed volume for each oxide, which the added thickness mostly repeats.", "note": "This is one small glass. Its step scatters from glass to glass by 0.6 to 1.2 V, depending on the layer, so only the mean of many is a prediction. A state's shares are as the DFT code divides it among the atoms, and another division would give other shares.", "zero_of_the_shifts": "The blank only adds HfO₂ to HfO₂, which should shift nothing, yet its vacuum step lies 0.26 ± 0.05 V from that of the stack with no layer, for an unknown cause. So the zero of these shifts is unsure by about that much, and those from the blank were mostly more negative than the measured ones. This layer's mean shift is negative from the blank and positive from the stack with no layer, so the calculation doesn't show which way it moves a threshold.", "threshold_shift_of_all_cells_V": {"mean": -0.205, "standard_error": 0.081, "cells": 120, "mean_from_the_stack_with_no_layer": 0.043}, "r2SCAN": {"vacuum_step_hafnia_less_silica_eV": -0.591, "slab_gap_eV": 2.942, "highest_filled_state_shares": {"O": 0.95, "Si": 0.0, "Hf": 0.05, "Sn": 0.0, "Ca": 0.0}, "lowest_empty_state_shares": {"O": 0.57, "Si": 0.02, "Hf": 0.12, "Sn": 0.28, "Ca": 0.01}, "threshold_shift_V": -0.407, "largest_force_left_eV_per_angstrom": 1.033, "dopants": {"Ca": {"effective_coordination_number": 4.49, "oxygen_bond_angstrom": 2.293, "share_of_its_oxygens_on_Si": 0.8, "share_of_its_oxygens_on_Hf": 0.3}, "Sn": {"effective_coordination_number": 5.07, "oxygen_bond_angstrom": 2.04, "share_of_its_oxygens_on_Si": 0.22, "share_of_its_oxygens_on_Hf": 0.67}}, "Si_O_Si_bridges": 44, "oxygens_on_one_Si": 8, "O_O_bonds": 0}, "structure_from_the_learned_potentials": {"cell_angstrom": [10.5, 10.5, 29.0], "elements": "O O Si Si Si Si O Si O O O Si O O O O O O O O Si Si Si Si O O O O O O O Si O O O O O O Si O Si O O O Si Si Si Si O O Si Si Si O O O Si O O O O O O Si Si Si O O O O O O Hf O O O Hf O Hf O O Hf Hf O Hf O O O O Hf O Hf Hf O O O O O O O O O O O O O O O O Hf O O Hf Hf O Hf O O O O Hf Hf Hf O Hf Hf Hf Hf O O O O O O Hf O O O O Hf Hf O O Hf O O Sn O O Sn Ca O O Sn O O O Ca O O Sn O O O Sn Sn", "tags": "0100001111100111010100100100001000100110110110111110111110110001001100001121112222212221222111221122212121111112122221121212122112112221121121211111111111111111111111", "positions_angstrom": [[1.488, 1.186, 6.865], [3.874, 1.552, 9.793], [5.208, 3.607, 6.209], [2.001, 6.512, 8.43], [0.108, 1.765, 7.559], [2.524, 10.424, 6.639], [10.096, 1.357, 12.088], [8.132, 9.892, 9.841], [3.451, 3.293, 11.638], [3.885, 0.609, 12.285], [5.84, 2.134, 11.602], [10.142, 4.735, 7.859], [2.964, 9.984, 8.158], [10.194, 5.302, 11.5], [4.727, 9.63, 10.163], [5.883, 9.547, 12.623], [0.076, 7.246, 5.065], [9.111, 7.417, 12.69], [6.92, 10.474, 6.078], [7.587, 8.64, 10.76], [5.449, 0.636, 6.411], [6.545, 5.991, 6.351], [4.086, 4.791, 11.536], [3.738, 6.014, 6.074], [5.057, 3.62, 7.825], [6.664, 3.586, 9.565], [7.717, 6.801, 5.595], [5.443, 2.107, 5.732], [2.614, 6.814, 5.241], [1.752, 9.341, 5.707], [2.421, 7.271, 9.769], [5.653, 4.68, 8.889], [9.348, 0.839, 7.05], [1.266, 7.563, 7.434], [7.813, 5.999, 10.829], [9.539, 5.99, 7.039], [3.376, 6.123, 7.659], [3.413, 8.487, 12.05], [10.07, 1.865, 13.679], [9.103, 8.836, 6.18], [4.576, 9.632, 11.79], [0.158, 1.726, 9.214], [10.342, 3.314, 7.079], [9.682, 10.038, 10.227], [7.126, 2.455, 10.599], [9.23, 7.217, 5.995], [4.192, 1.901, 11.326], [7.695, 7.349, 11.74], [4.659, 5.176, 10.055], [9.209, 4.49, 9.157], [0.202, 0.774, 10.594], [4.172, 0.146, 9.036], [2.511, 7.323, 11.362], [8.486, 2.032, 14.259], [8.319, 3.319, 11.335], [1.017, 7.67, 11.899], [0.006, 6.534, 12.512], [7.96, 9.428, 8.275], [1.618, 0.203, 10.942], [7.525, 0.931, 10.127], [6.523, 4.466, 5.783], [3.907, 4.44, 5.646], [3.986, 0.092, 5.892], [8.869, 4.75, 10.71], [1.427, 7.761, 5.817], [8.323, 10.082, 6.848], [5.244, 4.874, 12.634], [2.926, 5.857, 11.875], [5.176, 6.732, 5.884], [1.083, 5.178, 8.47], [6.45, 5.825, 8.001], [5.37, 0.556, 8.031], [7.307, 1.526, 19.737], [9.454, 8.041, 19.364], [7.507, 4.208, 22.112], [0.652, 6.163, 13.903], [6.522, 9.544, 16.654], [1.631, 4.608, 16.258], [7.508, 7.989, 23.491], [0.512, 6.742, 21.91], [4.007, 4.213, 22.122], [5.758, 5.324, 22.396], [4.005, 7.992, 23.497], [4.934, 8.537, 19.395], [5.758, 0.08, 22.404], [0.507, 4.212, 22.122], [9.257, 1.443, 23.884], [4.907, 8.54, 16.311], [2.256, 1.448, 23.891], [4.007, 2.744, 23.515], [5.757, 1.445, 23.882], [0.649, 6.983, 19.921], [7.59, 9.105, 19.738], [2.233, 5.522, 20.132], [2.257, 9.14, 23.928], [2.257, 3.892, 23.935], [7.2, 7.989, 18.064], [6.139, 3.048, 19.937], [9.254, 3.888, 23.933], [0.51, 9.466, 22.112], [4.0, 1.494, 21.928], [5.437, 5.652, 20.039], [2.256, 6.697, 23.875], [1.061, 3.214, 18.891], [7.506, 1.49, 21.926], [6.135, 0.006, 20.373], [0.275, 0.683, 17.675], [3.57, 6.373, 14.934], [9.144, 2.429, 19.567], [7.676, 3.487, 15.5], [9.095, 0.031, 20.301], [3.995, 6.742, 21.911], [2.327, 4.627, 18.027], [0.509, 7.99, 23.496], [5.759, 9.136, 23.923], [2.257, 0.086, 22.409], [7.507, 9.463, 22.105], [9.405, 6.688, 15.951], [2.023, 9.127, 15.123], [4.005, 9.467, 22.112], [3.596, 10.024, 19.152], [0.507, 2.743, 23.516], [5.995, 4.386, 18.604], [9.258, 6.693, 23.863], [9.726, 4.135, 18.741], [9.257, 5.324, 22.395], [2.257, 5.33, 22.4], [3.88, 6.941, 19.819], [9.608, 5.373, 20.299], [5.76, 3.89, 23.934], [5.49, 3.23, 14.959], [2.106, 0.439, 20.201], [5.755, 6.696, 23.862], [0.509, 1.495, 21.929], [7.507, 2.741, 23.512], [6.728, 2.895, 17.265], [7.491, 0.007, 18.277], [9.256, 9.133, 23.921], [7.657, 8.724, 15.317], [8.802, 6.865, 17.816], [9.259, 0.08, 22.405], [9.362, 3.798, 16.618], [7.505, 6.736, 21.908], [3.158, 7.843, 16.223], [8.568, 4.9, 14.267], [7.874, 5.19, 18.298], [4.968, 5.14, 14.541], [6.707, 7.07, 12.99], [4.683, 0.816, 18.169], [7.884, 6.866, 14.605], [1.57, 9.894, 12.982], [2.95, 1.651, 15.902], [2.575, 9.465, 17.575], [0.366, 1.235, 19.59], [0.354, 0.675, 14.517], [0.336, 3.247, 13.908], [0.3, 5.939, 18.163], [6.56, 0.837, 13.558], [6.01, 0.702, 15.677], [2.239, 8.197, 19.963], [4.775, 2.037, 16.593], [6.571, 5.58, 15.658], [3.247, 6.503, 17.87], [4.19, 3.813, 17.705], [1.559, 0.289, 16.221], [0.015, 4.77, 15.141]]}, "structure_after_r2SCAN": {"cell_angstrom": [10.5, 10.5, 29.0], "elements": "O O Si Si Si Si O Si O O O Si O O O O O O O O Si Si Si Si O O O O O O O Si O O O O O O Si O Si O O O Si Si Si Si O O Si Si Si O O O Si O O O O O O Si Si Si O O O O O O Hf O O O Hf O Hf O O Hf Hf O Hf O O O O Hf O Hf Hf O O O O O O O O O O O O O O O O Hf O O Hf Hf O Hf O O O O Hf Hf Hf O Hf Hf Hf Hf O O O O O O Hf O O O O Hf Hf O O Hf O O Sn O O Sn Ca O O Sn O O O Ca O O Sn O O O Sn Sn", "tags": "0100001111100111010100100100001000100110110110111110111110110001001100001121112222212221222111221122212121111112122221121212122112112221121121211111111111111111111111", "positions_angstrom": [[1.488, 1.186, 6.865], [3.889, 1.56, 9.792], [5.208, 3.607, 6.209], [2.001, 6.512, 8.43], [0.108, 1.765, 7.559], [2.524, 10.424, 6.639], [10.264, 1.305, 12.02], [8.132, 9.895, 9.833], [3.479, 3.304, 11.657], [3.842, 0.606, 12.246], [5.85, 2.121, 11.594], [10.142, 4.735, 7.859], [2.964, 9.984, 8.158], [10.173, 5.35, 11.423], [4.753, 9.642, 10.164], [5.862, 9.564, 12.652], [0.076, 7.246, 5.065], [9.122, 7.471, 12.602], [6.92, 10.474, 6.078], [7.57, 8.651, 10.77], [5.449, 0.636, 6.411], [6.545, 5.991, 6.351], [4.077, 4.808, 11.506], [3.738, 6.014, 6.074], [5.057, 3.62, 7.825], [6.669, 3.594, 9.58], [7.717, 6.801, 5.595], [5.443, 2.107, 5.732], [2.614, 6.814, 5.241], [1.752, 9.341, 5.707], [2.481, 7.297, 9.726], [5.653, 4.68, 8.889], [9.348, 0.839, 7.05], [1.266, 7.563, 7.434], [7.752, 5.982, 10.843], [9.539, 5.99, 7.039], [3.376, 6.123, 7.659], [3.432, 8.48, 12.029], [10.325, 1.972, 13.547], [9.103, 8.836, 6.18], [4.574, 9.654, 11.79], [0.176, 1.711, 9.199], [10.342, 3.314, 7.079], [9.684, 10.009, 10.22], [7.118, 2.456, 10.617], [9.23, 7.217, 5.995], [4.21, 1.909, 11.331], [7.672, 7.343, 11.72], [4.608, 5.165, 10.0], [9.181, 4.504, 9.142], [0.285, 0.698, 10.513], [4.172, 0.146, 9.036], [2.53, 7.344, 11.314], [8.776, 2.081, 14.143], [8.33, 3.315, 11.342], [1.009, 7.729, 11.748], [0.026, 6.596, 12.386], [7.96, 9.428, 8.275], [1.68, 0.053, 10.777], [7.546, 0.928, 10.153], [6.523, 4.466, 5.783], [3.907, 4.44, 5.646], [3.986, 0.092, 5.892], [8.84, 4.748, 10.697], [1.427, 7.761, 5.817], [8.323, 10.082, 6.848], [5.303, 4.982, 12.491], [2.897, 5.864, 11.825], [5.176, 6.732, 5.884], [1.083, 5.178, 8.47], [6.45, 5.825, 8.001], [5.37, 0.556, 8.031], [7.442, 1.868, 19.315], [9.826, 8.293, 19.199], [7.85, 4.498, 21.845], [0.729, 6.297, 13.762], [6.993, 9.877, 16.396], [1.946, 4.737, 16.011], [7.85, 8.279, 23.224], [0.855, 7.032, 21.643], [4.35, 4.504, 21.855], [6.1, 5.615, 22.128], [4.348, 8.282, 23.23], [5.243, 8.799, 19.057], [6.1, 0.371, 22.137], [0.85, 4.503, 21.854], [9.6, 1.733, 23.617], [5.355, 8.928, 16.042], [2.599, 1.738, 23.624], [4.35, 3.034, 23.248], [6.1, 1.735, 23.614], [1.04, 7.245, 19.689], [8.063, 9.462, 19.492], [2.591, 5.794, 19.872], [2.6, 9.43, 23.661], [2.6, 4.183, 23.667], [7.64, 8.331, 17.784], [6.361, 3.423, 19.714], [9.596, 4.178, 23.666], [0.853, 9.757, 21.844], [4.342, 1.785, 21.661], [5.796, 5.995, 19.755], [2.598, 6.988, 23.608], [1.379, 3.456, 18.701], [7.848, 1.78, 21.659], [6.467, 0.303, 20.071], [0.662, 0.921, 17.493], [3.906, 6.709, 14.733], [9.385, 2.654, 19.338], [7.959, 3.516, 15.344], [9.534, 0.268, 20.037], [4.338, 7.033, 21.644], [2.616, 4.894, 17.79], [0.852, 8.28, 23.229], [6.102, 9.426, 23.656], [2.6, 0.376, 22.142], [7.85, 9.753, 21.838], [9.683, 6.994, 15.836], [2.287, 9.308, 15.031], [4.348, 9.758, 21.844], [4.058, 10.376, 19.006], [0.85, 3.033, 23.249], [6.284, 4.733, 18.318], [9.601, 6.983, 23.596], [10.011, 4.335, 18.555], [9.6, 5.614, 22.128], [2.6, 5.62, 22.133], [4.217, 7.232, 19.571], [9.935, 5.643, 20.042], [6.103, 4.18, 23.667], [5.874, 3.65, 14.861], [2.446, 0.713, 19.974], [6.098, 6.986, 23.595], [0.852, 1.785, 21.662], [7.85, 3.031, 23.245], [7.093, 3.094, 17.173], [7.942, 0.328, 17.995], [9.599, 9.424, 23.654], [8.013, 9.089, 14.916], [9.16, 7.084, 17.696], [9.601, 0.37, 22.137], [9.682, 3.927, 16.436], [7.848, 7.027, 21.64], [3.591, 8.161, 16.061], [8.704, 5.062, 14.227], [8.214, 5.412, 18.082], [5.365, 5.555, 14.336], [6.765, 7.081, 13.07], [5.12, 1.23, 17.99], [8.136, 7.072, 14.604], [1.612, 9.903, 12.905], [3.35, 1.856, 15.597], [3.094, 9.856, 17.392], [0.715, 1.511, 19.392], [0.682, 0.877, 14.422], [0.522, 3.404, 13.621], [0.678, 6.161, 17.923], [7.093, 0.562, 13.402], [6.492, 1.073, 15.433], [2.58, 8.479, 19.724], [5.12, 2.353, 16.324], [6.758, 6.011, 15.718], [3.571, 6.758, 17.623], [4.485, 4.091, 17.437], [1.951, 0.541, 16.057], [0.282, 4.831, 14.973]]}, "run_times": ["melt and quench of 2 cells with the learned potential PET-MAD, 64 runs (166 atoms): 2,030 to 5,473 s each on 4 vCPUs (AMD EPYC, Intel Xeon).", "r²SCAN relaxation, 126 runs (166 atoms): 122 to 878 s each on 16 vCPUs (AMD EPYC, Intel Xeon).", "HSE06 single point, 4 runs (166 atoms): 543 to 712 s each on 16 vCPUs (AMD EPYC, Intel Xeon)."]}